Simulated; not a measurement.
{"property": "binding energies and charge levels of a defect pair", "host": "Hf₀.₅Zr₀.₅O₂ in hafnia's polar orthorhombic form, with Hf and Zr in alternate (001) planes", "formula": "HfZrO4", "space_group": "Pc", "defect": "Sc on a site of Hf next to Y on a site of Zr", "symbol": "Sc_Hf–Y_Zr", "method": "The defects' values and the gaps are calculated by DFT, and not measured. The main ones are the hybrid HSE06's, with PBE0's and r²SCAN's beside them where those were obtained. The program is the DFT code, a plane-wave PAW code, at 420 eV, with one mean-value k-point in each supercell. In every functional the cell is held at r²SCAN's lattice, and the host's sites and the distances between them are r²SCAN's. At each charge r²SCAN relaxed many starts in the small cell (sites, bonds made or broken, spins and random moves), and the best of those in the main cell. HSE06 then relaxed the best few at the charges that might be stable, with further starts where a carrier might settle on one atom. PBE0, whose gap is wider, relaxed HSE06's lowest states again. Charged cells have Kumagai and Oba's correction (Phys. Rev. B 89, 195205), by our own code, with the static permittivity. Band edges are the perfect crystal's in the same functional, a hybrid's from a coarse mesh plus r²SCAN's change to a fine one, and they aren't shifted to the measured gap. As a check of the size, r²SCAN's lowest structures were relaxed again in the large cell. There is no spin–orbit coupling, dispersion term or vibrational energy. Each run's spin is collinear and fixed. Open shells with no net spin were tried only on dangling bonds in a covalent crystal, or where some moments had turned over by themselves. Holes on separate anions were mostly tried only with parallel spins, so their net spin is undecided.", "known_error": "Against 60 measured levels of pairs, most of them in Si and none a deep one in an oxide, this method's HSE06 missed by 0.09 eV on average and by at most 0.42, so close levels or spins may be in the wrong order, and 14 of the 60 came out metastable or at or beyond a band's edge. Against 18 measured binding energies HSE06 missed by 0.21 eV on average and by at most 0.74, nearly always binding too strongly. Other functionals' values weren't checked against measurements. Levels in wide-gap oxides and nitrides are probably less sure, since they move with the share of exact exchange. The large cell moved about 95% of r²SCAN's levels and bindings by 0.09 eV or less, though it tends to move a layered host's further. Searching 61 defects again, with three times the random moves, found a lower state in HSE06 for 5 of them, by 0.2 to 0.5 eV, and at 7 of 183 stable charges.", "definitions": "The two parts are nearest neighbours of their kinds of site, and an interstitial lies beside its partner or on an atom beside it. A binding energy is the separate parts' energy less the pair's, so it's positive where they attract. At a fixed charge the parts share it in the cheapest way that their counted states allow, which may leave a hole (h⁺) or an electron (e⁻) to the crystal. At a given Fermi level each has its own stable charge, and electrons come and go at that level. A neutral defect is the lowest of its neutral state and its charged ones with their carriers given to the crystal, at the band's edge or self-trapped. Each charge has the lowest sites, shape and spin that were found for it, so a level may join states on unlike sites. Levels are thermodynamic. Stable charges, structures and unlabelled values are HSE06's. A level at or just beyond an edge is of a localised state, and may lie inside the real gap, above all where HSE06's is too narrow. Another functional's values are for the same charges, from its own valence band, and may lie outside its own gap. They're left out where no such state was obtained in it, or its lowest isn't counted. A state isn't counted if a carrier has over 30% of its weight spread on the far half of the atoms, so shallow, hydrogen-like levels are missing, and such a donor or acceptor shows as charged across the gap. Nor is one in which the host breaks down at an extreme charge, by joining its anions with more holes than the parts bring or by further atoms leaving their sites, though most that have a milder charge's shape do count, as do most pairs with v_O at +2. Such states weren't searched in full. A state's energy is its cell's less the perfect cell's, with its electrons exchanged at the valence band's top and no reservoir for its atoms. Its nearest atoms are in Å from its middle. An atom's moment is the spin in its share of the cell, which can be a neighbour's dangling bond's. A small v is a vacancy.", "notes_with_values_in_HSE06_unless_they_name_another_method": ["At charges of +5 and above the search is much less sure in this polar host. In HSE06, like defects in polar HfO₂ and Hf₀.₅Zr₀.₅O₂ differed there by up to 2 eV.", "Some of these results are doubtful; see the notes after them."], "band_gap_eV": {"HSE06": 5.58, "PBE0": 6.35, "r2SCAN": 4.47}, "binding_energies": {"at_fixed_charge": [{"reaction": "Sc_Hf(+1) + Y_Zr(+1) → Sc_Hf–Y_Zr(+2)", "doubt": "Undecided, since in HSE06 it would move by -1.6 eV with the rearranged states that aren't counted.", "binding_eV": {"HSE06": 0.91, "PBE0": 0.91, "r2SCAN": 0.34, "r2SCAN_in_the_large_cell": 0.33}}, {"reaction": "Sc_Hf(+1) + Y_Zr(0) → Sc_Hf–Y_Zr(+1)", "doubt": "Undecided, since in HSE06 it would move by -0.9 eV with the rearranged states that aren't counted.", "binding_eV": {"HSE06": 0.92, "PBE0": 0.92, "r2SCAN": 0.36, "r2SCAN_in_the_large_cell": 0.36}}, {"reaction": "Sc_Hf(0) + Y_Zr(0) → Sc_Hf–Y_Zr(0)", "doubt": "Undecided, since in HSE06 it would move by -0.8 eV with the rearranged states that aren't counted.", "binding_eV": {"HSE06": 0.71, "PBE0": 0.7, "r2SCAN": 0.15, "r2SCAN_in_the_large_cell": 0.15}}, {"reaction": "Sc_Hf(-1) + Y_Zr(-1) → Sc_Hf–Y_Zr(-2)", "binding_eV": {"HSE06": -0.12, "PBE0": -0.12, "r2SCAN": -0.12, "r2SCAN_in_the_large_cell": -0.13}}], "by_fermi_level_in_HSE06": [{"fermi_level": "the host's own trapped hole's", "reaction": "Sc_Hf(+1) + Y_Zr(+1) → Sc_Hf–Y_Zr(+2)", "doubt": "Undecided, since in HSE06 it would move by -1.6 eV with the rearranged states that aren't counted.", "binding_eV": {"HSE06": 0.91}}, {"fermi_level": "mid-gap", "reaction": "Sc_Hf(-1) + Y_Zr(-1) → Sc_Hf–Y_Zr(-2)", "binding_eV": {"HSE06": -0.12}}, {"fermi_level": "the conduction band's bottom", "reaction": "Sc_Hf(-1) + Y_Zr(-1) → Sc_Hf–Y_Zr(-2)", "binding_eV": {"HSE06": -0.12}}], "between_neutral_defects_in_HSE06": {"binding_eV": {"HSE06": 0.71}, "with_their_carriers_in_the_crystal": []}}, "stable_charges_in_HSE06": [2, 1, 0, -2], "charge_transition_levels": [{"transition": "(+2/+1)", "above_valence_band_eV": {"HSE06": 0.42, "PBE0": 0.8, "r2SCAN": -0.16, "r2SCAN_in_the_large_cell": -0.15}, "below_conduction_band_in_HSE06_eV": 5.16}, {"transition": "(+1/0)", "above_valence_band_eV": {"HSE06": 0.71, "PBE0": 1.1, "r2SCAN": 0.08, "r2SCAN_in_the_large_cell": 0.1}, "below_conduction_band_in_HSE06_eV": 4.87}, {"transition": "(0/-2)", "above_valence_band_eV": {"HSE06": 1.06, "PBE0": 1.44, "r2SCAN": 0.19, "r2SCAN_in_the_large_cell": 0.2}, "below_conduction_band_in_HSE06_eV": 4.52}], "levels_of_metastable_charges_between": [{"transition": "(0/-1)", "above_valence_band_eV": {"HSE06": 1.19, "r2SCAN": 0.09}, "below_conduction_band_in_HSE06_eV": 4.4}, {"transition": "(-1/-2)", "above_valence_band_eV": {"HSE06": 0.94, "r2SCAN": 0.3}, "below_conduction_band_in_HSE06_eV": 4.65}], "parts_alone": {"Sc_Hf": {"stable_charges_in_HSE06": [1, 0, -1], "charge_transition_levels": [{"transition": "(+1/0)", "above_valence_band_eV": {"HSE06": 0.5, "PBE0": 0.88, "r2SCAN": -0.13, "r2SCAN_in_the_large_cell": -0.12}, "below_conduction_band_in_HSE06_eV": 5.09}, {"transition": "(0/-1)", "above_valence_band_eV": {"HSE06": 0.72, "PBE0": 1.1, "r2SCAN": 0.09, "r2SCAN_in_the_large_cell": 0.09}, "below_conduction_band_in_HSE06_eV": 4.87}]}, "Y_Zr": {"stable_charges_in_HSE06": [1, 0, -1], "charge_transition_levels": [{"transition": "(+1/0)", "above_valence_band_eV": {"HSE06": 0.42, "PBE0": 0.8, "r2SCAN": -0.14, "r2SCAN_in_the_large_cell": -0.11}, "below_conduction_band_in_HSE06_eV": 5.16}, {"transition": "(0/-1)", "above_valence_band_eV": {"HSE06": 0.58, "PBE0": 0.96, "r2SCAN": 0.02, "r2SCAN_in_the_large_cell": 0.03}, "below_conduction_band_in_HSE06_eV": 5.0}]}}, "states": [{"method": "HSE06", "charge": 2, "stable_for_fermi_levels_eV": [0.0, 0.42], "net_spin_μB": 2, "structure": "One Sc lies on a 7-fold site of Hf, with 7 O at 2.07 to 2.18 Å. One Y lies on a 7-fold site of Zr, with 7 O at 2.19 to 2.39 Å. Those two atoms are 3.91 Å apart. Of the host's other atoms, these have drawn together: O–O from 2.73 to 1.44 Å. Of the host's other atoms, these have drawn apart: Zr–O from 2.16 to 3.29 Å. Its largest moments, in μB, are 0.81 on O, 0.67 on O and 0.26 on O.", "energy_eV": {"HSE06": 13924.512}, "of_which_Kumagai_Oba_correction_eV": -0.04, "nearest_atoms": ["Sc 1.45 -0.05 -1.31", "Y -1.45 0.05 1.31", "O 2.58 -1.31 -2.49", "O 0.15 -1.00 0.01", "O 2.78 -1.02 0.09", "O -0.12 -0.90 -2.53", "O 0.52 1.73 -2.11", "O 3.12 1.18 -1.94", "O 1.15 1.42 0.27", "O -0.02 -0.89 2.67", "O -2.61 -1.32 0.00", "O -3.15 1.25 0.47", "O -0.26 1.73 0.39", "O -2.74 -1.25 2.66", "O -2.19 1.29 3.21", "O -4.52 1.77 3.12"], "next_state_found": {"method": "HSE06", "higher_by_eV": {"HSE06": 0.03}, "net_spin_μB": 2, "structure": "One Sc lies on a 7-fold site of Hf, with 7 O at 2.03 to 2.28 Å. One Y lies on a 7-fold site of Zr, with 7 O at 2.19 to 2.36 Å. Those two atoms are 3.90 Å apart. Of the host's other atoms, these have drawn together: O–O from 2.73 to 1.44 Å. Of the host's other atoms, these have drawn apart: Zr–O from 2.16 to 3.31 Å. Its largest moments, in μB, are 0.85 on O and 0.84 on O."}}, {"method": "HSE06", "charge": 1, "stable_for_fermi_levels_eV": [0.42, 0.71], "net_spin_μB": 1, "structure": "One Sc lies on a 7-fold site of Hf, with 7 O at 2.07 to 2.18 Å. One Y lies on a 7-fold site of Zr, with 7 O at 2.19 to 2.37 Å. Those two atoms are 3.96 Å apart. Of the host's other atoms, these have drawn together: O–O from 2.73 to 1.44 Å. Of the host's other atoms, these have drawn apart: Zr–O from 2.16 to 3.30 Å. Its largest moments, in μB, are 0.81 on O.", "energy_eV": {"HSE06": 13924.931}, "of_which_Kumagai_Oba_correction_eV": -0.07, "nearest_atoms": ["Sc 1.46 -0.06 -1.34", "Y -1.46 0.06 1.34", "O 2.58 -1.33 -2.53", "O 0.16 -1.01 -0.02", "O 2.78 -1.04 0.05", "O -0.12 -0.91 -2.55", "O 0.52 1.72 -2.13", "O 3.12 1.17 -1.99", "O 1.15 1.40 0.25", "O 0.00 -0.92 2.64", "O -2.60 -1.32 -0.02", "O -3.18 1.23 0.47", "O -0.25 1.72 0.37", "O -2.74 -1.29 2.63", "O -2.08 1.17 3.23"], "next_state_found": {"method": "HSE06", "higher_by_eV": {"HSE06": 0.11}, "net_spin_μB": 1, "structure": "One Sc lies on a 7-fold site of Hf, with 7 O at 2.06 to 2.24 Å. One Y lies on a 7-fold site of Zr, with 7 O at 2.19 to 2.36 Å. Those two atoms are 3.89 Å apart. Of the host's other atoms, these have drawn together: O–O from 2.73 to 1.45 Å. Of the host's other atoms, these have drawn apart: Zr–O from 2.16 to 3.20 Å. Its largest moments, in μB, are 0.81 on O."}}, {"method": "HSE06", "charge": 0, "stable_for_fermi_levels_eV": [0.71, 1.06], "net_spin_μB": 0, "structure": "One Sc lies on a 7-fold site of Hf, with 7 O at 2.08 to 2.25 Å. One Y lies on a 7-fold site of Zr, with 7 O at 2.19 to 2.37 Å. Those two atoms are 3.95 Å apart. Of the host's other atoms, these have drawn together: O–O from 2.73 to 1.45 Å. Of the host's other atoms, these have drawn apart: Zr–O from 2.16 to 3.22 Å.", "energy_eV": {"HSE06": 13925.641}, "of_which_Kumagai_Oba_correction_eV": 0, "nearest_atoms": ["Sc 1.44 0.00 -1.35", "Y -1.44 0.00 1.35", "O 0.54 1.73 -2.10", "O 2.59 -1.35 -2.50", "O 0.18 -1.06 -0.02", "O 1.19 1.27 0.39", "O 3.20 1.11 -1.98", "O -0.11 -0.99 -2.53", "O 0.03 -0.97 2.65", "O -3.18 1.14 0.52", "O -2.58 -1.39 0.00", "O 2.81 -1.08 0.07", "O -0.20 1.65 0.44", "O -2.71 -1.35 2.65", "O -2.04 1.11 3.26"], "next_state_found": {"method": "HSE06", "higher_by_eV": {"HSE06": 0.12}, "net_spin_μB": 0, "structure": "One O lies between the sites, with 1 O at 1.44 Å, 1 Sc at 2.11 Å, 1 Hf at 2.18 Å and 1 Zr at 2.50 Å. One Sc lies on a 7-fold site of Hf, with 7 O at 2.01 to 2.33 Å. One Y lies on a 7-fold site of Zr, with 7 O at 2.19 to 2.35 Å. A 3-fold site of O is empty, 1.13 Å from the O, 2.34 Å from the Sc and 5.79 Å from the Y."}}, {"method": "HSE06", "charge": -1, "stable_for_fermi_levels_eV": null, "net_spin_μB": 1, "structure": "One Sc lies on a 7-fold site of Hf, with 7 O at 2.10 to 2.33 Å. One Y lies on a 7-fold site of Zr, with 8 O at 2.14 to 3.07 Å. Those two atoms are 3.86 Å apart. Its largest moments, in μB, are 0.78 on O.", "energy_eV": {"HSE06": 13926.826}, "of_which_Kumagai_Oba_correction_eV": 0.206}, {"method": "HSE06", "charge": -2, "stable_for_fermi_levels_eV": [1.06, 5.58], "net_spin_μB": 0, "structure": "One Sc lies on a 7-fold site of Hf, with 7 O at 2.08 to 2.36 Å. One Y lies on a 7-fold site of Zr, with 7 O at 2.15 to 2.34 Å. Those two atoms are 3.88 Å apart.", "energy_eV": {"HSE06": 13927.764}, "of_which_Kumagai_Oba_correction_eV": 0.541, "nearest_atoms": ["Sc 1.47 -0.01 -1.26", "Y -1.47 0.01 1.26", "O 0.55 1.67 -2.06", "O 0.12 -1.09 -0.07", "O 2.00 0.99 0.57", "O -0.61 1.81 0.47", "O 3.21 1.02 -2.05", "O 2.53 -1.41 -2.56", "O -0.05 -1.07 2.58", "O 2.74 -1.38 -0.01", "O -3.34 1.04 0.46", "O -2.11 1.03 3.21", "O -2.64 -1.45 -0.07", "O -2.79 -1.41 2.58", "O -0.17 -1.06 -2.60"], "next_state_found": {"method": "HSE06", "higher_by_eV": {"HSE06": 0.04}, "net_spin_μB": 0, "structure": "One Sc lies on a 7-fold site of Hf, with 7 O at 2.01 to 2.36 Å. One Y lies on a 7-fold site of Zr, with 8 O at 2.15 to 3.06 Å. Those two atoms are 3.65 Å apart."}}], "search": {"charges_tried": [-4, -3, -2, -1, 0, 1, 2], "r2SCAN_relaxations_in_the_small_cell": 411, "r2SCAN_relaxations_in_the_main_cell": 36, "HSE06_relaxations": 40}, "host_crystal": {"lattice": "relaxed in r²SCAN", "primitive_cell_Å": ["0.0000 5.0513 0.0000", "-0.0078 0.0000 5.0786", "5.2656 0.0000 -0.0080"], "atoms_Å": ["Hf 0.1747 1.1744 0.0010", "Zr 5.1052 3.8692 2.5347", "Zr 2.4724 1.1821 2.5387", "Hf 2.8075 3.8769 -0.0031", "O 0.6838 2.1651 1.8207", "O 4.5383 2.8609 4.3656", "O 1.9054 2.1904 4.3696", "O 3.3166 2.8862 1.8166", "O 1.2180 4.8622 3.8199", "O 4.0558 0.1906 1.2611", "O 1.4230 4.8608 1.2651", "O 3.8508 0.1891 3.8159"], "static_permittivity_in_r2SCAN_xx_yy_zz": [20.5, 25.8, 24.5], "supercells": {"small": {"atoms": 96, "nearest_image_Å": 10.5}, "main": {"atoms": 144, "nearest_image_Å": 12.5, "matrix": [[-2, 1, -1], [1, -2, -1], [-1, -2, 1]], "k_point": [0.188, 0.187, -0.25]}, "large": {"atoms": 312, "nearest_image_Å": 16}}}, "notes_on_the_results": {"notes_with_values_in_HSE06_unless_they_name_another_method": ["Sc_Hf–Y_Zr(+2) has more bonds between the host's anions than at -2, so its further holes may be held by the rearranged host as much as by the defect.", "Sc_Hf–Y_Zr(+1) has more bonds between the host's anions than at -2, so its further holes may be held by the rearranged host as much as by the defect.", "As the cell gives it, Sc_Hf would also take the charge -5 within 0.5 eV of the conduction band. That isn't counted, as those electrons may be the host's own, and so may those of any level as near to that band.", "Sc_Hf(+1) has a state in which atoms of the host have joined or left their sites to take the further holes, which isn't counted. It would lie under the less positive charges for a Fermi level below 1.05 eV. The state that is given lies 0.88 eV above it.", "Sc_Hf(+2) has a state in which atoms of the host have joined or left their sites to take the further holes, which isn't counted. It would lie under the less positive charges for a Fermi level below 0.81 eV.", "Y_Zr(+1) has a state in which atoms of the host have joined or left their sites to take the further holes, which isn't counted. It would lie under the less positive charges for a Fermi level below 0.84 eV. The state that is given lies 0.67 eV above it.", "Y_Zr(+2) has a state in which atoms of the host have joined or left their sites to take the further holes, which isn't counted. It would lie under the less positive charges for a Fermi level below 0.69 eV.", "In HSE06 the host traps a hole by itself, 0.34 eV from the band's edge, so a further one that a defect holds no more than 0.05 eV deeper isn't counted."]}, "run_times": ["search of many r²SCAN relaxations, four at a time, in the small cell, 9 runs (96 atoms): 1,528 to 4,462 s each on 16 vCPUs (AMD EPYC, Intel Xeon).", "r²SCAN relaxation, in the main cell, 37 runs: 55 to 498 s each on 8 vCPUs (AMD EPYC, Intel Xeon).", "HSE06 band edges, in the primitive cell (12 atoms): 27 s on 32 vCPUs (AMD EPYC).", "r²SCAN band edges, in the primitive cell, 2 runs (12 atoms): 9 to 48 s each on 32 vCPUs (AMD EPYC).", "HSE06 relaxation, in the main cell, 41 runs: 7 to 25 s each on one H100.", "r²SCAN relaxation, in the large cell: 78 s on 32 vCPUs (AMD EPYC).", "r²SCAN relaxation, in the large cell, 4 runs: 7 to 14 s each on one H100.", "PBE0 relaxation, in the main cell, 5 runs: 6 to 28 s each on one H100.", "PBE0 band edges, in the primitive cell (12 atoms): 24 s on 32 vCPUs (AMD EPYC)."]}